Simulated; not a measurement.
{"material": "amorphous SiO₂/largely crystalline HfO₂ with an oxide layer of 50% Ca and 50% V", "family": "dipole layers between amorphous silica and largely crystalline hafnia", "design": {"dopant": "V", "codopant": "Ca", "share": 50}, "added_cations_1e14_per_cm2": {"Ca": 3.63, "V": 3.63}, "method": "Learned potentials made this structure. NEP89 quenched the two films, and PET-MAD relaxed them, and then, with every mass set to 25 u, melted the middle of the stack at 5000 K, held it at 3200 K for 4.5 ps, cooled it to 1400 K in 9 ps and then to 100 K, and relaxed it. r²SCAN at 500 eV (PAW, Γ point, dipole correction) then relaxed it for up to 12 steps, towards 0.12 eV/Å. Atoms tagged 0 stayed where the potentials put them, and those tagged 2 moved as one body. The undoped stacks' and crystalline oxides' values were calculated beforehand in the DFT code, with the same PAW files. A threshold shift is the vacuum step of a blank, which is the same stack with a layer of HfO₂, less this stack's.", "check_against_measurements": "This method missed its check: for six elements, differences between mean shifts were 0.32 V off, where 0.25 was allowed and predicting no change gives 0.44. That supports a large change's direction, and not its size. The other quantities are unchecked. No measured shift was compared for Ca. No measured shift was compared for V.", "limits": "There is no silicon channel, gate metal or fixed charge, and the layer was put at the interface by hand. The potentials have no explicit long-range electrostatics. PET-MAD's energies favour large dipoles more than r²SCAN's do, so it probably exaggerates differences between layers. The slab's free faces can set its gap. The melt's height is fixed by an assumed volume for each oxide, which the added thickness mostly repeats.", "note": "This is one small glass. Its step scatters from glass to glass by 0.6 to 1.2 V, depending on the layer, so only the mean of many is a prediction. A state's shares are as the DFT code divides it among the atoms, and another division would give other shares.", "zero_of_the_shifts": "The blank only adds HfO₂ to HfO₂, which should shift nothing, yet its vacuum step lies 0.26 ± 0.05 V from that of the stack with no layer, for an unknown cause. So the zero of these shifts is unsure by about that much, and those from the blank were mostly more negative than the measured ones.", "threshold_shift_of_all_cells_V": {"mean": -0.454, "standard_error": 0.074, "cells": 126, "mean_from_the_stack_with_no_layer": -0.197}, "left_out_of_the_mean_because": "the gap was under 0.2 eV", "r2SCAN": {"vacuum_step_hafnia_less_silica_eV": -3.253, "slab_gap_eV": 0.06, "highest_filled_state_shares": {"O": 0.94, "Si": 0.05, "Hf": 0.0, "Ca": 0.01, "V": 0.0}, "lowest_empty_state_shares": {"O": 0.26, "Si": 0.01, "Hf": 0.03, "Ca": 0.0, "V": 0.7}, "threshold_shift_V": 1.915, "largest_force_left_eV_per_angstrom": 0.08, "dopants": {"Ca": {"effective_coordination_number": 4.71, "oxygen_bond_angstrom": 2.299, "share_of_its_oxygens_on_Si": 0.45, "share_of_its_oxygens_on_Hf": 0.5}, "V": {"effective_coordination_number": 3.79, "oxygen_bond_angstrom": 1.731, "share_of_its_oxygens_on_Si": 0.11, "share_of_its_oxygens_on_Hf": 0.67}}, "Si_O_Si_bridges": 42, "oxygens_on_one_Si": 12, "O_O_bonds": 0}, "structure_from_the_learned_potentials": {"cell_angstrom": [10.5, 10.5, 30.0], "elements": "O Si O O O O Si O O O Si O O O Si O O Si O Si O Si O O O Si O Si Si O Si Si O O O O Si O O O O O Si O O O O O Si Si Si Si O O O O O O O O Si O O Si Si Si O O Si O Si O Hf O O O Hf Hf Hf O O O Hf Hf O O O Hf Hf O O Hf O O O O Hf O O Hf Hf Hf O O O O O O Hf O Hf O O O O O Hf O Hf Hf O Hf O Hf O O O O O O Hf O Hf O O O O O Hf Hf O O O O O Ca O O O O V Ca O O Ca O O V V O O O O Ca V O", "tags": "1010111101100101101110101000101111011100001000010010101001000001011011002222222111221221121211111221122211222111212121212121212122112212121112111111111111111111111111", "positions_angstrom": [[10.168, 2.284, 12.975], [9.276, 6.598, 9.116], [1.058, 0.783, 11.178], [2.996, 5.014, 5.399], [6.207, 0.679, 11.383], [8.118, 8.252, 12.73], [0.781, 0.927, 16.608], [7.547, 1.077, 17.805], [1.563, 6.036, 7.13], [8.662, 6.728, 10.635], [8.234, 0.684, 16.323], [9.256, 2.443, 7.684], [2.486, 1.594, 9.124], [7.394, 1.418, 15.149], [8.118, 1.306, 7.573], [8.9, 1.179, 11.092], [3.557, 9.382, 15.313], [5.619, 5.34, 8.67], [3.738, 1.226, 11.523], [2.347, 1.656, 10.711], [0.249, 7.179, 13.491], [3.418, 9.474, 7.654], [5.147, 1.398, 13.789], [8.483, 7.932, 8.598], [8.057, 4.02, 12.699], [4.455, 5.193, 6.102], [5.246, 6.572, 5.74], [1.819, 4.564, 6.467], [5.959, 2.168, 15.01], [4.248, 5.209, 7.76], [5.164, 1.684, 12.174], [1.101, 4.244, 10.445], [5.37, 2.221, 16.516], [1.838, 5.612, 10.421], [0.328, 7.123, 9.063], [3.831, 7.154, 11.737], [10.196, 0.958, 12.073], [5.659, 3.189, 11.949], [0.644, 3.569, 8.971], [4.739, 2.2, 7.816], [10.146, 8.079, 6.689], [4.772, 8.794, 7.078], [7.762, 8.023, 11.193], [6.522, 4.073, 8.151], [7.016, 1.912, 6.539], [3.622, 9.763, 9.256], [6.17, 6.789, 8.198], [7.843, 9.457, 10.404], [5.922, 2.996, 7.06], [5.887, 7.631, 6.825], [7.572, 0.547, 10.446], [8.675, 8.676, 7.172], [8.447, 9.622, 15.912], [8.685, 10.321, 7.221], [2.084, 3.164, 11.17], [0.257, 4.085, 6.364], [2.465, 3.141, 6.988], [6.174, 7.692, 11.074], [2.119, 8.528, 7.507], [7.323, 1.287, 8.988], [10.026, 3.853, 7.817], [3.101, 0.407, 6.92], [5.366, 3.873, 5.8], [5.199, 6.418, 11.471], [0.922, 7.451, 7.569], [9.668, 3.806, 12.796], [2.456, 9.467, 12.877], [9.201, 5.213, 8.218], [6.485, 4.178, 12.967], [5.318, 5.36, 10.23], [3.167, 1.871, 7.668], [7.318, 8.254, 6.335], [9.725, 2.387, 23.071], [8.37, 9.39, 24.532], [3.119, 5.886, 24.541], [8.369, 5.886, 24.533], [9.738, 5.885, 23.064], [7.068, 4.134, 24.17], [9.737, 9.388, 23.062], [9.45, 5.905, 20.748], [4.485, 3.79, 19.03], [6.16, 3.693, 14.484], [1.823, 7.636, 24.171], [7.074, 7.637, 24.162], [1.756, 5.884, 20.732], [8.311, 0.65, 22.581], [5.92, 2.388, 24.599], [8.22, 0.67, 20.478], [7.996, 7.566, 20.451], [3.061, 4.129, 22.59], [9.895, 0.764, 19.226], [1.815, 0.638, 24.178], [9.914, 3.882, 19.131], [4.788, 0.559, 19.067], [3.168, 3.706, 16.174], [6.966, 9.561, 20.098], [5.6, 5.564, 19.098], [0.667, 2.387, 24.601], [5.59, 4.134, 22.786], [5.921, 2.295, 18.394], [2.984, 4.173, 20.398], [4.485, 5.887, 23.069], [0.342, 4.134, 22.788], [5.93, 5.892, 24.591], [10.099, 10.206, 13.056], [7.003, 2.248, 20.286], [3.074, 7.639, 22.587], [5.589, 0.641, 22.786], [4.473, 2.388, 23.078], [1.676, 2.367, 20.274], [3.305, 0.596, 20.534], [4.259, 5.938, 20.692], [5.931, 9.385, 24.592], [5.93, 9.345, 17.392], [5.6, 7.638, 22.775], [4.266, 9.369, 21.025], [7.068, 0.639, 24.17], [6.982, 5.715, 20.703], [4.485, 9.388, 23.07], [9.469, 8.631, 14.107], [3.111, 2.39, 24.559], [2.842, 7.657, 20.477], [8.312, 4.128, 22.582], [8.176, 4.061, 20.406], [0.678, 5.89, 24.595], [1.791, 9.645, 20.431], [3.119, 9.39, 24.543], [4.067, 2.389, 21.047], [0.341, 0.641, 22.787], [3.06, 0.65, 22.592], [0.097, 6.047, 15.189], [4.009, 8.258, 18.837], [1.816, 4.134, 24.177], [8.362, 2.388, 24.55], [0.977, 8.813, 15.226], [0.352, 7.637, 22.778], [7.019, 4.168, 18.62], [8.325, 7.639, 22.577], [0.216, 9.309, 19.227], [0.287, 5.912, 19.057], [9.422, 9.361, 20.939], [0.677, 9.384, 24.594], [1.037, 10.084, 17.552], [9.299, 7.805, 18.896], [8.888, 7.052, 15.294], [2.624, 8.208, 16.906], [1.432, 7.646, 18.908], [9.744, 1.279, 16.306], [5.899, 5.655, 12.73], [1.706, 0.94, 15.307], [5.486, 9.236, 18.916], [1.606, 7.339, 11.651], [10.205, 4.476, 14.162], [2.033, 4.741, 18.557], [7.849, 7.784, 17.006], [10.219, 5.818, 17.225], [9.47, 2.386, 20.987], [3.012, 5.03, 17.009], [2.191, 9.822, 14.494], [4.509, 5.932, 17.393], [6.52, 7.435, 18.957], [10.24, 4.348, 11.38], [1.06, 2.128, 17.776], [4.337, 9.342, 11.202], [0.259, 2.364, 19.286], [2.082, 6.136, 16.032]]}, "structure_after_r2SCAN": {"cell_angstrom": [10.5, 10.5, 30.0], "elements": "O Si O O O O Si O O O Si O O O Si O O Si O Si O Si O O O Si O Si Si O Si Si O O O O Si O O O O O Si O O O O O Si Si Si Si O O O O O O O O Si O O Si Si Si O O Si O Si O Hf O O O Hf Hf Hf O O O Hf Hf O O O Hf Hf O O Hf O O O O Hf O O Hf Hf Hf O O O O O O Hf O Hf O O O O O Hf O Hf Hf O Hf O Hf O O O O O O Hf O Hf O O O O O Hf Hf O O O O O Ca O O O O V Ca O O Ca O O V V O O O O Ca V O", "tags": "1010111101100101101110101000101111011100001000010010101001000001011011002222222111221221121211111221122211222111212121212121212122112212121112111111111111111111111111", "positions_angstrom": [[10.241, 2.426, 12.786], [9.276, 6.598, 9.116], [1.141, 0.817, 11.163], [2.996, 5.014, 5.399], [6.278, 0.641, 11.345], [8.092, 8.305, 12.679], [1.086, 0.812, 16.291], [7.921, 0.921, 17.712], [1.563, 6.036, 7.13], [8.666, 6.727, 10.63], [8.551, 0.596, 16.168], [9.256, 2.443, 7.684], [2.486, 1.594, 9.124], [7.672, 1.321, 15.023], [8.118, 1.306, 7.573], [8.97, 1.153, 11.028], [3.865, 9.283, 14.848], [5.619, 5.34, 8.67], [3.834, 1.294, 11.515], [2.425, 1.693, 10.707], [0.347, 7.251, 13.026], [3.418, 9.474, 7.654], [5.348, 1.38, 13.721], [8.483, 7.932, 8.598], [8.249, 4.219, 12.544], [4.455, 5.193, 6.102], [5.246, 6.572, 5.74], [1.819, 4.564, 6.467], [6.253, 2.099, 14.88], [4.248, 5.209, 7.76], [5.292, 1.697, 12.117], [1.287, 4.3, 10.31], [5.677, 2.074, 16.385], [2.156, 5.571, 10.092], [0.328, 7.123, 9.063], [3.885, 7.124, 11.782], [10.272, 1.033, 12.008], [5.874, 3.171, 11.897], [0.644, 3.569, 8.971], [4.739, 2.2, 7.816], [10.146, 8.079, 6.689], [4.772, 8.794, 7.078], [7.767, 8.023, 11.136], [6.522, 4.073, 8.151], [7.016, 1.912, 6.539], [3.622, 9.763, 9.256], [6.17, 6.789, 8.198], [7.878, 9.446, 10.356], [5.922, 2.996, 7.06], [5.887, 7.631, 6.825], [7.631, 0.533, 10.406], [8.675, 8.676, 7.172], [8.769, 9.544, 15.769], [8.685, 10.321, 7.221], [2.164, 3.208, 11.146], [0.257, 4.085, 6.364], [2.465, 3.141, 6.988], [6.192, 7.669, 11.036], [2.119, 8.528, 7.507], [7.323, 1.287, 8.988], [10.026, 3.853, 7.817], [3.101, 0.407, 6.92], [5.366, 3.873, 5.8], [5.242, 6.388, 11.477], [0.922, 7.451, 7.569], [9.858, 3.977, 12.616], [2.516, 9.407, 12.543], [9.201, 5.213, 8.218], [6.685, 4.198, 12.885], [5.356, 5.334, 10.242], [3.167, 1.871, 7.668], [7.318, 8.254, 6.335], [10.074, 2.227, 22.658], [8.719, 9.23, 24.119], [3.468, 5.726, 24.129], [8.718, 5.726, 24.12], [10.086, 5.725, 22.652], [7.417, 3.974, 23.758], [10.086, 9.228, 22.65], [9.811, 5.745, 20.358], [4.815, 3.696, 18.665], [6.499, 3.632, 14.404], [2.172, 7.476, 23.759], [7.423, 7.477, 23.75], [2.105, 5.726, 20.352], [8.66, 0.49, 22.169], [6.269, 2.229, 24.187], [8.565, 0.53, 19.988], [8.368, 7.432, 20.051], [3.41, 3.969, 22.178], [10.326, 0.604, 18.864], [2.164, 0.478, 23.766], [10.27, 3.725, 18.713], [5.097, 0.381, 18.736], [3.627, 3.55, 15.765], [7.299, 9.399, 19.757], [5.96, 5.438, 18.748], [1.016, 2.227, 24.188], [5.939, 3.974, 22.374], [6.181, 2.167, 18.242], [3.311, 4.041, 20.006], [4.834, 5.727, 22.656], [0.69, 3.974, 22.376], [6.278, 5.732, 24.178], [10.192, 10.334, 13.06], [7.348, 2.123, 20.05], [3.423, 7.479, 22.174], [5.938, 0.481, 22.374], [4.822, 2.228, 22.665], [2.02, 2.247, 19.949], [3.603, 0.437, 20.145], [4.611, 5.792, 20.325], [6.28, 9.225, 24.18], [6.206, 9.25, 17.05], [5.949, 7.478, 22.362], [4.601, 9.214, 20.624], [7.417, 0.48, 23.757], [7.344, 5.584, 20.331], [4.834, 9.228, 22.658], [9.628, 8.598, 13.821], [3.46, 2.23, 24.147], [3.173, 7.502, 20.08], [8.661, 3.968, 22.17], [8.542, 3.928, 20.018], [1.027, 5.73, 24.183], [2.122, 9.46, 20.032], [3.468, 9.23, 24.13], [4.446, 2.216, 20.613], [0.69, 0.481, 22.375], [3.409, 0.49, 22.179], [0.552, 6.188, 14.826], [4.37, 8.064, 18.477], [2.165, 3.974, 23.765], [8.71, 2.229, 24.138], [1.353, 8.471, 14.957], [0.701, 7.477, 22.366], [7.353, 4.005, 18.301], [8.674, 7.479, 22.165], [0.573, 9.112, 18.784], [0.652, 5.743, 18.622], [9.768, 9.201, 20.513], [1.026, 9.224, 24.181], [1.384, 9.937, 17.16], [9.638, 7.621, 18.482], [9.28, 7.036, 15.076], [3.16, 8.009, 16.492], [1.804, 7.477, 18.492], [10.043, 1.229, 16.118], [5.974, 5.638, 12.738], [1.909, 0.77, 14.928], [5.817, 9.082, 18.591], [1.729, 7.346, 11.208], [10.514, 4.586, 13.951], [2.419, 4.588, 18.153], [8.011, 7.663, 16.612], [10.676, 5.693, 16.808], [9.84, 2.235, 20.566], [3.433, 4.862, 16.614], [2.398, 9.645, 14.177], [4.904, 5.81, 17.021], [6.85, 7.312, 18.606], [10.472, 4.612, 11.264], [1.498, 1.97, 17.439], [4.454, 9.337, 11.144], [0.627, 2.214, 18.926], [2.556, 5.98, 15.629]]}, "run_times": ["melt and quench of 2 cells with the learned potential PET-MAD, 64 runs (166 atoms): 2,355 to 5,177 s each on 4 vCPUs (AMD EPYC, Intel Xeon).", "r²SCAN relaxation, 128 runs (166 atoms): 123 to 894 s each on 16 vCPUs (AMD EPYC, Intel Xeon).", "HSE06 single point, 4 runs (166 atoms): 862 to 1,132 s each on 16 vCPUs (Intel Xeon)."]}